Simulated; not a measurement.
{"material": "amorphous In₅₅Zn₄₅ oxide", "family": "amorphous oxide semiconductors", "design": {"base": "Zn", "second": "In", "second_percent": 55, "third": null, "third_percent": 0, "fourth": null, "fourth_percent": 0}, "nominal_atomic_percent": {"In": 24.18, "O": 56.04, "Zn": 19.78}, "method": "One cell of this glass, which learned potentials quenched from the melt and DFT then relaxed. One cell's values scatter about the glass's. Springs kept the hot anions from pairing. So fast a quench leaves more disorder than a real glass has, and the composition may really crystallise or unmix. VASP then calculated the cells in r²SCAN+rVV10 at one k-point, without spin. A cell counts as relaxed if no force is over 0.15 eV/Å. A learned potential proposes how the ions follow a strain or a field, and directions in which it slides are pinned. That can leave one cell's modulus a fifth too high. The moduli are Voigt's averages, an upper bound. Neighbours are counted within 1.32 times the cation's usual distance to its three nearest anions, and their means are over the cations. The mean bond length averages each kind of bond's median. The formation energy is from the elements' crystals and molecules, whose runs had their own cutoff and k-meshes, with no correction. The electrons' responses are plain r²SCAN's. The spectrum is of independent electrons on a finer mesh, with the empty bands raised by HSE06's shift. Tauc's line is fitted where α is 30,000 to 200,000 per cm, and no gap is given where it ends well below the cells' lowest transitions. The index is at 633 nm, from ε∞ in a finite field, with that spectrum's dispersion.", "check_against_measurements": {"summary": "Against measurements on dense films and bulk glasses of oxides and oxynitrides, this method's mean error, and its root-mean-square error in a change, were: density 1% low and 5% (45 cases); Young's modulus 18% low and 21% (29 cases); index 1% high and 3% (34 cases); dielectric constant κ 3% low and 37% (76 cases); Tauc gap 13% low and 23% (31 cases, and 1 with no value). Over amorphous materials of all sorts, they were 1% high and 2% for 50 bond lengths, and 1% high and 13% for 53 coordination numbers. No formation energy or thermal conductivity was compared.", "properties": {"density": {"bar": "met", "least_change_taken_as_resolved": "12%"}, "Young's modulus": {"bar": "missed, with an error in a change of 21% (23% among films), against a bar of 11% and 64% for predicting no change", "least_change_taken_as_resolved": "26%"}, "refractive index": {"bar": "missed, with an error in a change of 4.1% among films, against a bar of 3.5% and 19% for predicting no change", "least_change_taken_as_resolved": "7%"}, "dielectric constant κ": {"bar": "missed, with an error in a change of 37% (45% among films), against a bar of 15% and 90% for predicting no change", "least_change_taken_as_resolved": "57%"}, "mean bond length": {"bar": "missed, with an error in a change of 2.7% among films, against a bar of 2% and 22% for predicting no change", "least_change_taken_as_resolved": "4%"}, "mean coordination number": {"bar": "missed, with an error in a change of 13% (15% among films), against a bar of 10% and 69% for predicting no change", "least_change_taken_as_resolved": "17%"}}}, "atoms_in_the_cell": {"In": 24, "O": 56, "Zn": 20}, "density_g_per_cm3": 6.46, "youngs_modulus_gpa": 100.204, "mean_coordination": 4.909, "mean_bond_length_angstrom": 2.095, "formation_energy_ev_per_atom": -1.668, "bulk_modulus_gpa": 99.852, "shear_modulus_gpa": 37.593, "failures": [], "structure_from_the_learned_potential": {"cubic_cell_side_angstrom": 10.871, "positions_angstrom": {"In": [[0.684, 5.004, 5.512], [9.247, 10.256, 4.309], [8.77, 5.122, 7.932], [9.285, 2.535, 5.804], [2.417, 7.493, 1.337], [5.775, 2.905, 7.779], [7.899, 8.254, 9.709], [2.79, 4.251, 10.715], [6.622, 5.309, 5.307], [10.32, 6.496, 0.332], [3.369, 6.79, 4.545], [5.336, 4.994, 2.097], [5.438, 2.381, 0.2], [7.89, 7.551, 2.379], [1.604, 1.545, 5.814], [3.281, 9.048, 7.002], [2.994, 1.506, 8.753], [5.317, 10.322, 9.692], [9.035, 7.76, 6.292], [7.852, 0.016, 1.22], [8.488, 2.136, 9.297], [7.48, 10.742, 7.311], [1.949, 9.948, 3.65], [0.22, 10.013, 8.524]], "O": [[8.502, 1.438, 4.199], [0.31, 0.484, 4.493], [1.368, 8.528, 7.604], [2.162, 3.065, 4.184], [4.676, 5.282, 4.058], [6.092, 6.914, 1.65], [1.204, 0.79, 7.799], [6.488, 9.225, 8.289], [8.021, 4.026, 6.262], [9.283, 0.824, 10.646], [9.625, 10.651, 2.289], [9.26, 9.059, 8.196], [0.346, 3.179, 6.566], [1.417, 5.973, 3.669], [9.947, 3.718, 9.281], [3.986, 0.842, 10.577], [0.944, 10.369, 10.562], [3.382, 2.295, 6.732], [10.264, 6.081, 6.782], [6.468, 1.386, 1.749], [3.998, 10.595, 8.112], [0.962, 5.007, 0.97], [6.864, 9.366, 2.948], [7.3, 3.859, 8.87], [6.194, 1.293, 6.519], [10.272, 3.812, 4.112], [1.086, 7.541, 10.523], [2.439, 0.466, 2.237], [1.53, 2.571, 10.047], [2.007, 5.064, 8.84], [7.838, 9.531, 5.669], [6.246, 6.887, 9.575], [6.505, 1.293, 9.385], [8.826, 6.233, 9.798], [2.547, 5.706, 6.106], [7.026, 4.142, 3.495], [6.688, 9.519, 0.172], [7.42, 6.608, 7.051], [9.521, 6.177, 2.324], [4.809, 2.11, 4.16], [4.29, 3.281, 9.327], [3.908, 8.879, 0.374], [3.703, 5.989, 0.657], [3.822, 7.267, 8.35], [7.571, 7.001, 4.423], [9.055, 1.209, 7.462], [0.893, 8.616, 2.323], [5.104, 4.542, 6.645], [6.571, 4.085, 0.699], [10.253, 8.467, 4.737], [2.962, 10.535, 5.396], [0.09, 2.557, 1.652], [9.112, 8.322, 0.676], [4.799, 8.02, 5.8], [3.909, 3.363, 1.468], [3.459, 8.306, 3.105]], "Zn": [[0.823, 3.513, 8.391], [5.327, 8.748, 1.788], [0.339, 1.235, 0.235], [3.361, 2.044, 2.829], [10.855, 7.23, 3.435], [3.619, 5.306, 7.682], [1.08, 4.07, 2.804], [3.881, 3.687, 5.133], [10.713, 3.683, 0.125], [8.8, 4.605, 3.22], [1.673, 6.995, 8.713], [6.333, 8.603, 4.721], [6.995, 5.293, 10.246], [4.52, 0.901, 5.687], [10.252, 1.649, 3.113], [4.52, 7.216, 10.244], [6.658, 2.167, 3.527], [10.634, 9.504, 0.996], [5.762, 7.429, 7.643], [2.762, 10.505, 0.555]]}}, "structure_relaxed_by_dft": {"cubic_cell_side_angstrom": 10.843, "positions_angstrom": {"In": [[0.696, 4.996, 5.491], [9.201, 10.23, 4.291], [8.741, 5.103, 7.918], [9.267, 2.523, 5.787], [2.402, 7.444, 1.341], [5.758, 2.902, 7.741], [7.863, 8.216, 9.681], [2.787, 4.239, 10.682], [6.616, 5.308, 5.291], [10.3, 6.508, 0.322], [3.369, 6.792, 4.524], [5.326, 4.968, 2.098], [5.431, 2.361, 0.196], [7.875, 7.543, 2.368], [1.608, 1.547, 5.797], [3.25, 9.016, 6.983], [2.992, 1.493, 8.737], [5.286, 10.264, 9.675], [9.028, 7.751, 6.283], [7.833, 0.001, 1.211], [8.47, 2.13, 9.283], [7.461, 10.709, 7.326], [1.901, 9.912, 3.649], [0.204, 10.008, 8.501]], "O": [[8.477, 1.442, 4.174], [0.289, 0.492, 4.502], [1.325, 8.521, 7.559], [2.164, 3.065, 4.19], [4.662, 5.269, 4.06], [6.072, 6.89, 1.683], [1.216, 0.788, 7.77], [6.456, 9.179, 8.268], [7.982, 3.997, 6.259], [9.273, 0.83, 10.632], [9.605, 10.621, 2.285], [9.22, 9.054, 8.184], [0.352, 3.175, 6.544], [1.45, 5.969, 3.625], [9.92, 3.708, 9.256], [3.979, 0.828, 10.557], [0.952, 10.345, 10.513], [3.392, 2.302, 6.728], [10.243, 6.065, 6.772], [6.444, 1.364, 1.745], [3.998, 10.57, 8.066], [0.97, 5.02, 0.948], [6.86, 9.357, 2.954], [7.273, 3.836, 8.856], [6.197, 1.288, 6.487], [10.25, 3.825, 4.108], [1.099, 7.531, 10.478], [2.38, 0.464, 2.235], [1.539, 2.561, 10.023], [2.006, 5.044, 8.811], [7.826, 9.509, 5.672], [6.215, 6.849, 9.55], [6.505, 1.244, 9.348], [8.803, 6.217, 9.774], [2.496, 5.806, 6.113], [6.998, 4.127, 3.495], [6.664, 9.471, 0.182], [7.412, 6.588, 7.03], [9.502, 6.162, 2.299], [4.793, 2.068, 4.148], [4.301, 3.266, 9.319], [3.887, 8.846, 0.36], [3.707, 5.964, 0.657], [3.794, 7.266, 8.312], [7.591, 6.989, 4.412], [9.049, 1.204, 7.451], [0.884, 8.581, 2.308], [5.092, 4.557, 6.627], [6.582, 4.045, 0.72], [10.256, 8.463, 4.732], [2.934, 10.5, 5.379], [0.1, 2.572, 1.65], [9.083, 8.317, 0.67], [4.787, 8.011, 5.775], [3.896, 3.35, 1.469], [3.459, 8.306, 3.083]], "Zn": [[0.823, 3.489, 8.368], [5.286, 8.719, 1.804], [0.371, 1.241, 0.239], [3.343, 2.025, 2.814], [10.82, 7.199, 3.435], [3.595, 5.301, 7.639], [1.09, 4.068, 2.787], [3.908, 3.657, 5.106], [10.666, 3.693, 0.133], [8.773, 4.603, 3.209], [1.632, 6.97, 8.654], [6.323, 8.595, 4.72], [6.961, 5.262, 10.229], [4.51, 0.863, 5.692], [10.226, 1.651, 3.096], [4.483, 7.198, 10.193], [6.648, 2.142, 3.531], [10.614, 9.498, 0.98], [5.74, 7.396, 7.606], [2.752, 10.465, 0.565]]}}, "run_times": ["melt and quench on the learned potential PET-MAD-S 1.6, 6 runs (98 to 100 atoms): 5,509 to 9,706 s each on 4 vCPUs (AMD EPYC, Intel Xeon).", "r²SCAN+rVV10 relaxation in VASP, 6 runs (98 to 100 atoms): 1,051 to 4,420 s each on 16 vCPUs (AMD EPYC).", "r²SCAN response to a field in VASP, 4 runs (98 to 100 atoms): 3,193 to 4,821 s each on 16 vCPUs (AMD EPYC).", "r²SCAN+rVV10 force constants in VASP, 4 runs (98 to 100 atoms): 1,551 to 1,962 s each on 16 vCPUs (AMD EPYC, Intel Xeon).", "r²SCAN+rVV10 elastic constants in VASP, 6 runs (98 to 100 atoms): 2,269 to 5,732 s each on 16 vCPUs (AMD EPYC, Intel Xeon).", "HSE06 levels in VASP, 4 runs (98 to 100 atoms): 286 to 470 s each on 16 vCPUs (AMD EPYC).", "r²SCAN optical spectrum in VASP, 4 runs (98 to 100 atoms): 1,466 to 2,830 s each on 16 vCPUs (AMD EPYC)."]}